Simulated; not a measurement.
{"formula": "CsBF4", "space_group": "Pnma", "property": "Bader charges", "method": {"name": "r²SCAN, with Bader's analysis of the density", "program": "our DFT code", "known_error": "In our tests on over 100 crystals, our DFT code's and VASP's mean charges of an element differed by 0.01 e in the median, and by about 0.3 e at most, in perchlorates, where our DFT code's match a calculation with all the electrons."}, "notes": ["A Bader charge is not an oxidation state: in a salt it's usually smaller, and in an alloy it also counts how the atoms share the space.", "Our own script averages the atoms' charges, and gives any maximum of the density on a bond between two like atoms of a non-metal or metalloid to those atoms.", "The remaining notes are on the crystal's structure and ground state.", "The gap of a halide in r²SCAN is typically 25 to 35% too narrow, by our tests."], "caution": "The crystal's structure or ground state is in some doubt; see the notes after the results.", "values": {"mean_charges_e": {"Cs": 0.96, "B": 2.52, "F": -0.87}, "mean_basin_volumes_Å3": {"Cs": 35.5, "B": 1.0, "F": 16.6}}, "structure": {"cell": {"a": 9.73, "b": 5.702, "c": 7.653}, "sites": [["Cs", "4c", 0.1967, 0.25, 0.1559], ["B", "4c", 0.0406, 0.25, 0.7047], ["F", "4c", 0.1237, 0.25, 0.556], ["F", "4c", 0.4013, 0.25, 0.8405], ["F", "8d", 0.0693, 0.0494, 0.806]], "relaxed_in": "r²SCAN", "starting_structure": "a measured one from the Crystallography Open Database"}, "ground_state": {"method": "r²SCAN", "program": "our DFT code", "energy_above_hull_meV_per_atom": 0, "magnetic_order": "none"}, "notes_on_the_results": {"notes": ["The basins leave out 3% of the cell, where the density is under 0.001 electrons per bohr³.", "The remaining notes are on the crystal's structure and ground state.", "Learned potentials relaxed some other structures of this formula and put them higher, and DFT didn't calculate them, so one may still be lower."]}, "run_times": {"this_property": ["Our DFT code, r²SCAN single point with Bader charges (24 atoms, 90 k-points): 41 s on 4 vCPUs (AMD EPYC)."]}}